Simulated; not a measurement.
{"material": "AlN with Sc on 16.7% of the cation sites, as a (0001) film at +2% biaxial strain", "series": ["AlN with n Sc on cation sites, in a cell of 48 formula units, as a film at +2% strain: the number n changes", "AlN with 8 Sc on cation sites, in a cell of 48 formula units, as a film: the strain changes", "AlN with 8 X on cation sites, in a cell of 48 formula units, as a film at +2% strain: the element X changes"], "method": "Plane-wave PAW DFT in our DFT code, with static nuclei, in a neutral periodic cell of 48 formula units, Al40Sc8N48. Structures were searched with the learned potential PET-MAD, which also proposed the steps, and relaxed on r²SCAN+rVV10's forces at the k-point (¼, ¼, ¼). Values in r²SCAN, PBEsol and LDA are each relaxed again in that functional, on its own lattice, and HSE06's are single points on the r²SCAN+rVV10 structures. Energies, gaps and charges are taken on four k-points that include Γ, after a search for lower electronic states, which also tries spin in the main method, and in the others if the gap is narrow. A gap is between the last filled and the first empty level there, a defect's included. The smooth cutoff is centred at 570 eV, or 510 eV in HSE06. The film is a bulk cell with no surfaces, whose plane is held at this strain from the same composition's stress-free wurtzite phase (positive is tensile). Its height is free. The cations are in one fixed quasi-random arrangement. Coordinations are Hoppe's effective ones, with their weighted bond lengths. The layered structure is the wurtzite's own cell, relaxed with each column's mean buckling held at zero, so it needn't be a minimum. Two cells' levels are lined up by the mean electrostatic potential at their N atoms. There is no vibrational, surface or interface energy.", "known_errors": ["The checks against measurements give mean differences, for r²SCAN+rVV10 unless another method is named. Our marks were set beforehand. A value's is in brackets, and changes between compositions or stresses have to be within 50% of their size, with 80% going the right way.", "The lattice constant a, against AlScN and GaScN films: 0.8% off on 13 values (mark 1%); the changes are 31% off; 9 of 9 go the right way. This met our marks.", "The ratio c/a, against AlScN, AlBN, GaScN and ZnMgO films: 0.9% off on 20 values (mark 1.5%); the changes are 33% off; 12 of 12 go the right way. This met our marks.", "The HSE06 gap, against AlScN, AlBN, AlYN and ZnMgO films: 12% off on 13 values (mark 10%); the changes are 39% off; 7 of 8 go the right way. This missed our marks.", "The dopant's share past which rock salt is lower than wurtzite, against where it first appears in films: 33% off on 4 values (mark 25%). This missed our marks. It's 49% against 35 to 40% in AlScN, 37% against 58% in ZnMgO, and 19% against 30% in AlCrN.", "Other dopants weren't checked, nor the effects of vacancies or strain.", "VASP's r²SCAN+rVV10 differs by 1% on 7 energies (of 339 meV per formula unit on average).", "In undoped crystals, on 33 energies (of 350 meV per formula unit on average), the differences from the RPA are 3% for r²SCAN+rVV10, 5% for r²SCAN, 9% for PBEsol, 6% for LDA and 4% for HSE06.", "A doped cell's stress-free phases are searched twice, the second time harder. So a lower form may remain.", "Another quasi-random arrangement of the dopants changed 36 energies between phases by 5% on average, and 27 meV per formula unit at most."], "energy_over_the_wurtzite_phase_meV_per_formula_unit": {"layered hexagonal (held flat)": {"r²SCAN+rVV10": 194.4, "r²SCAN": 203.3, "PBEsol": 157.7, "LDA": 153.2, "HSE06": 193.2, "methods_agree_on_the_sign": "yes"}}, "lowest_of_these": {"r²SCAN+rVV10": "wurtzite", "r²SCAN": "wurtzite", "PBEsol": "wurtzite", "LDA": "wurtzite", "HSE06": "wurtzite"}, "changes": {"from": "AlN with Sc on 16.7% of the cation sites, as a (0001) film at 0% biaxial strain", "the layered hexagonal (held flat) phase's energy over the wurtzite phase's, in meV per formula unit": {"r²SCAN+rVV10": -135.9, "r²SCAN": -134.2, "PBEsol": -130.8, "LDA": -135.8, "HSE06": -134.0, "methods_agree_on_the_sign": "yes"}, "the wurtzite phase's gap, in eV": {"r²SCAN+rVV10": -0.41, "r²SCAN": -0.4, "PBEsol": -0.41, "LDA": -0.42, "HSE06": -0.4, "methods_agree_on_the_sign": "yes"}, "the wurtzite phase's last filled and first empty levels, in eV": {"HSE06": [0.31, -0.1]}}, "phases": {"wurtzite": {"search": "PET-MAD relaxed 17 starts, of which 17 kept this phase, and r²SCAN+rVV10 refined 1.", "r²SCAN+rVV10": {"a_A": 3.244, "c_A": 4.902, "c_over_a": 1.511, "mean_u": 0.3959, "least_and_most_buckling_of_a_column_A": [0.27, 0.57], "volume_per_cation_site_A3": 22.33, "by_element": {"Al": {"coordination": 4.0, "bond_A": 1.914, "bader_charge_e": 2.49}, "Sc": {"coordination": 4.0, "bond_A": 2.085, "bader_charge_e": 1.9}, "N": {"coordination": 3.9, "bond_A": 1.932, "bader_charge_e": -2.4}}, "mean_stress_in_the_plane_GPa": 7.1}, "r²SCAN": {"a_A": 3.247, "c_A": 4.916}, "PBEsol": {"a_A": 3.251, "c_A": 4.894}, "LDA": {"a_A": 3.226, "c_A": 4.847}, "gap_eV": {"r²SCAN+rVV10": 3.85, "r²SCAN": 3.88, "PBEsol": 3.33, "LDA": 3.3, "HSE06": 4.76}}, "layered hexagonal (held flat)": {"r²SCAN+rVV10": {"a_A": 3.244, "c_A": 4.351, "c_over_a": 1.341, "mean_u": 0.5, "least_and_most_buckling_of_a_column_A": [0.0, 0.0], "volume_per_cation_site_A3": 19.82, "by_element": {"Al": {"coordination": 4.0, "bond_A": 1.891, "bader_charge_e": 2.52}, "Sc": {"coordination": 4.6, "bond_A": 2.055, "bader_charge_e": 1.86}, "N": {"coordination": 4.0, "bond_A": 1.912, "bader_charge_e": -2.41}}, "mean_stress_in_the_plane_GPa": -17.6}, "r²SCAN": {"a_A": 3.247, "c_A": 4.363}, "PBEsol": {"a_A": 3.251, "c_A": 4.345}, "LDA": {"a_A": 3.226, "c_A": 4.298}, "gap_eV": {"r²SCAN+rVV10": 2.39, "r²SCAN": 2.41, "PBEsol": 1.96, "LDA": 1.91, "HSE06": 3.24}, "last_filled_and_first_empty_levels'_shifts_from_the_wurtzite_phase_eV": {"HSE06": [1.2, -0.32]}}}, "r²SCAN+rVV10_structure_of_the_wurtzite_phase": {"cell_A": [[9.731, 0.0, 0.0], [0.0, 11.236, 0.0], [0.0, 0.0, 9.804]], "fractional_positions": {"Al": "0.0021 0.0008 0.0016; 0.1643 0.2478 0.0001; 0.9991 0.1633 0.2520; 0.1611 0.4104 0.2502; 0.9951 0.0006 0.5025; 0.1604 0.2497 0.5024; 0.9984 0.1666 0.7510; 0.1621 0.4122 0.7528; 0.0060 0.5030 0.9989; 0.1607 0.7538 0.0012; 0.0029 0.6711 0.2527; 0.1586 0.9203 0.2501; 0.9958 0.4989 0.5048; 0.1578 0.7551 0.5027; 0.9972 0.6673 0.7507; 0.1615 0.9209 0.7534; 0.3296 0.9998 0.0048; 0.4995 0.2507 0.0032; 0.3305 0.1715 0.2489; 0.5039 0.4060 0.2547; 0.5038 0.2444 0.4998; 0.3309 0.1620 0.7531; 0.3316 0.4928 0.0092; 0.4978 0.7528 0.9987; 0.5047 0.9228 0.2530; 0.5082 0.7534 0.5049; 0.4984 0.9188 0.7500; 0.8345 0.2491 0.9993; 0.6690 0.1619 0.2535; 0.6730 0.9988 0.5055; 0.8339 0.2501 0.5032; 0.6685 0.1670 0.7492; 0.8380 0.4179 0.7554; 0.6634 0.4984 0.9977; 0.8422 0.7506 0.0008; 0.8372 0.9192 0.2532; 0.6753 0.5009 0.5060; 0.8346 0.7499 0.5033; 0.6744 0.6710 0.7545; 0.8399 0.9150 0.7500", "Sc": "0.3312 0.0008 0.4880; 0.5011 0.4112 0.7400; 0.3298 0.6717 0.2375; 0.3288 0.4965 0.4819; 0.3295 0.6689 0.7441; 0.6684 0.0001 0.9886; 0.8369 0.4143 0.2401; 0.6685 0.6699 0.2406", "N": "0.9987 0.0030 0.1950; 0.1614 0.2472 0.1936; 0.9972 0.1646 0.4472; 0.1453 0.4084 0.4420; 0.9987 0.0035 0.6960; 0.1645 0.2470 0.6979; 0.9991 0.1659 0.9445; 0.1668 0.4134 0.9478; 0.0156 0.5104 0.1907; 0.1533 0.7617 0.1928; 0.9986 0.6643 0.4479; 0.1487 0.9140 0.4420; 0.0009 0.5000 0.7002; 0.1503 0.7599 0.6962; 0.0021 0.6657 0.9434; 0.1660 0.9191 0.9483; 0.3314 0.0029 0.2059; 0.5023 0.2433 0.1979; 0.3305 0.1831 0.4414; 0.5188 0.4088 0.4534; 0.3292 0.9979 0.7008; 0.4986 0.2310 0.6917; 0.3325 0.1660 0.9494; 0.4960 0.4157 0.9528; 0.3338 0.4819 0.2107; 0.5000 0.7676 0.1893; 0.3327 0.6836 0.4588; 0.5164 0.9141 0.4468; 0.3190 0.4926 0.6925; 0.5148 0.7562 0.6989; 0.3299 0.6625 0.9676; 0.4848 0.9131 0.9423; 0.6700 0.9998 0.2013; 0.8337 0.2352 0.1925; 0.6705 0.1632 0.4490; 0.8341 0.4156 0.4536; 0.6711 0.9994 0.7055; 0.8338 0.2520 0.6982; 0.6662 0.1812 0.9412; 0.8370 0.4180 0.9541; 0.6537 0.4924 0.1893; 0.8481 0.7583 0.1936; 0.6695 0.6654 0.4540; 0.8341 0.9155 0.4492; 0.6817 0.5078 0.7014; 0.8361 0.7514 0.6972; 0.6691 0.6688 0.9534; 0.8494 0.9104 0.9419"}}, "run_times": ["one phase's search with PET-MAD, and its r²SCAN+rVV10 relaxations in our DFT code (96 atoms): 142 s on 4 vCPUs (AMD EPYC).", "one phase's search with PET-MAD, and its r²SCAN+rVV10 relaxations in our DFT code (96 atoms): 111 s on 8 vCPUs (AMD EPYC).", "one phase's r²SCAN+rVV10 relaxations in our DFT code as a clamped film, with starts and steps from PET-MAD (96 atoms): 150 s on 4 vCPUs (AMD EPYC).", "one route's r²SCAN+rVV10 relaxations and elastic bands in our DFT code, with starts and steps from PET-MAD (96 atoms): 509 s on 8 vCPUs (AMD EPYC).", "r²SCAN+rVV10 single points in our DFT code, with a search for lower electronic states and Bader charges (96 atoms): 198 s on 16 vCPUs (AMD EPYC).", "the phases, bands and saddle relaxed again in r²SCAN, in our DFT code, with steps from PET-MAD (96 atoms): 409 s on 8 vCPUs (AMD EPYC).", "r²SCAN single points in our DFT code, with a search for lower electronic states (96 atoms): 79 s on 16 vCPUs (AMD EPYC).", "the phases, bands and saddle relaxed again in PBEsol, in our DFT code, with steps from PET-MAD (96 atoms): 339 s on 8 vCPUs (AMD EPYC).", "PBEsol single points in our DFT code, with a search for lower electronic states (96 atoms): 24 s on 16 vCPUs (AMD EPYC).", "the phases, bands and saddle relaxed again in LDA, in our DFT code, with steps from PET-MAD (96 atoms): 296 s on 8 vCPUs (AMD EPYC).", "LDA single points in our DFT code, with a search for lower electronic states (96 atoms): 27 s on 16 vCPUs (AMD EPYC).", "HSE06 single points in our DFT code, with a search for lower electronic states (96 atoms): 28 s on one H200."]}